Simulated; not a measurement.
{"formula": "Ti2NiSi2", "space_group": "P4/mbm", "property": "band gap", "method": {"name": "HSE06, without phonons or spin–orbit coupling", "program": "dft", "known_error": "In our tests HSE06 closed several narrow gaps, of up to 0.3 eV, and an optical one of 0.75 eV. A zero can also be false where the real crystal has a lower symmetry."}, "values": {"band_gap_eV": 0.0}, "structure": {"cell": {"a": 5.964, "c": 3.861}, "sites": [["Ti", "4g", 0.1677, 0.6677, 0], ["Ni", "2b", 0, 0, 0.5], ["Si", "4h", 0.3617, 0.8617, 0.5]], "relaxed_in": "r²SCAN", "starting_structure": "a calculated one from the Alexandria database"}, "ground_state": {"method": "r²SCAN", "program": "dft", "energy_above_hull_meV_per_atom": 75, "band_gap_eV": 0.0, "magnetic_order": "none"}, "notes_on_the_results": {"notes": ["The remaining notes are on the crystal's structure and ground state.", "Another structure of this formula, one from Alexandria in space group C2/m, lies 43 meV per atom below the crystal."]}, "run_times": {"this_property": ["HSE06 single point with band energies (10 atoms, 175 k-points, bands at 9 k-points): 32 s on 16 vCPUs (Intel Xeon)."]}}